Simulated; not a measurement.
{"formula": "ScAl3C3", "space_group": "P6_3/mmc", "property": "second-order optical susceptibility", "method": {"name": "the symmetry of the structure as r²SCAN relaxed it, within 0.03 Å", "program": "dft", "known_error": "It is exact for that structure, but the relaxation can lose a weak distortion, and can't find one that the starting structure's symmetry forbids."}, "notes": ["The remaining notes are on the crystal's structure and ground state.", "In an intermetallic compound, boride, carbide or silicide of a transition metal, the gap in r²SCAN can be too wide as well as too narrow."], "values": {"powder_d_pm_per_V": 0.0, "largest_d_with_pump_and_harmonic_polarised_alike_pm_per_V": 0.0}, "structure": {"cell": {"a": 3.346, "c": 16.722}, "sites": [["Sc", "2a", 0, 0, 0], ["Al", "2c", "1/3", "2/3", 0.25], ["Al", "4f", "1/3", "2/3", 0.6295], ["C", "2d", "1/3", "2/3", 0.75], ["C", "4f", "1/3", "2/3", 0.0869]], "relaxed_in": "r²SCAN", "starting_structure": "a calculated one from the Materials Project"}, "ground_state": {"method": "r²SCAN", "program": "dft", "energy_above_hull_meV_per_atom": 0, "magnetic_order": "none"}, "notes_on_the_results": {"notes": ["It is zero, since the crystal has an inversion centre.", "The remaining notes are on the crystal's structure and ground state.", "The crystal's relaxation began in space group P6_3mc with 14 atoms in the primitive cell, and ended within 0.03 Å of the higher symmetry of space group P6_3/mmc."]}}